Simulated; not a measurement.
{"formula": "Rb2NiBr2Cl2", "space_group": "Cmmm", "property": "refractive index and optical absorption", "method": {"name": "r²SCAN+U+rVV10 by independent particles, moved to HSE06's gap, without excitons, local fields, phonons or spin–orbit coupling", "program": "dft", "known_error": "We have no test on magnets, and in our tests on 54 other crystals with direct gaps over 1.2 eV, it missed the refractive index measured below the gap by 3% on average."}, "notes": ["In a magnet one shift for all transitions is crude, and those within an ion's own shell, which colour many such crystals, are missing.", "The onsets share the error of HSE06's gap. In our tests on 44 magnetic insulators of 3d metals, HSE06 missed the measured gap, mostly an edge of absorption, by 0.7 eV on average, and was usually too wide.", "The remaining notes are on the crystal's structure and ground state.", "In our tests on five chlorides and bromides, the gap in r²SCAN with a U was up to 1.5 eV too narrow.", "r²SCAN+U+rVV10 can choose the wrong magnetic order, or give one to a crystal that really has none."], "caution": "Some of these results are doubtful; see the notes after them.", "structure": {"cell": {"a": 9.976, "b": 11.123, "c": 4.267}, "sites": [["Rb", "4e", 0.25, 0.25, 0], ["Ni", "2c", 0.5, 0, 0.5], ["Br", "4h", 0.2541, 0, 0.5], ["Cl", "4j", 0, 0.2919, 0.5]], "relaxed_in": "r²SCAN+U+rVV10 (U = 2.4 eV on Ni)", "starting_structure": "a calculated one, made by putting other elements into a structure from the Materials Project or the Crystallography Open Database and relaxing it with the learned potential PET-OMat"}, "values": {"refractive_index_at_long_wavelengths": 1.67, "electronic_permittivity": 2.78, "refractive_index_at_589_nm": 1.7, "refractive_index_at_589_nm_by_polarisation": {"along a": 1.79, "along b": 1.71, "along c": 1.61}, "birefringence_at_long_wavelengths": 0.14, "birefringence_at_589_nm": 0.176, "abbe_number": 23, "onset_of_direct_absorption_at_1_per_μm_eV": 3.5, "onset_above_band_gap_eV": 0.62, "onset_of_direct_absorption_at_10_per_μm_eV": 3.56, "direct_absorption_at_589_nm_per_μm": 0, "efficiency_of_an_ideal_solar_cell_0.5_μm_thick_by_direct_absorption_percent": 1.1}, "ground_state": {"method": "r²SCAN+U+rVV10", "program": "dft", "energy_above_hull_meV_per_atom": 147, "magnetic_order": "antiferromagnetic"}, "notes_on_the_results": {"notes": ["Those differ slightly, which adds to the error of any difference between the runs, and can by itself fail a check.", "Every transition is moved up by 0.87 eV, which makes the least direct gap 2.88 eV, as in HSE06. That is also its band gap. The spectrum's run in the DFT code moved the transitions up by 1.28 eV, and our own script moved them from there to HSE06's direct gap, keeping their dipoles and finding the change in ε₁ by the Kramers–Kronig relation.", "The transition across r²SCAN+U+rVV10's least direct gap is forbidden or nearly so: its Kane energy 2|p|²/m is under 0.01 eV. The first transition at that point whose mean Kane energy is 1 eV or more lies 2.96 eV higher.", "Direct absorption that is under 1 per μm, but can still matter in a thick piece, begins at the least direct gap of 2.88 eV.", "Some polarisation reaches 1 per μm at 3.49 eV, and at 3.90 eV all of them do, a spread of 0.41 eV. By axis, it is first reached at 3.49 eV along a, 3.49 eV along b and 3.80 eV along c.", "Up to 10 eV, the mean ε₂, smoothed by 0.1 eV, has peaks of 0.60 at 3.6 eV, 1.2 at 4.3 eV, 2.0 at 5.9 eV and 1.4 at 7.1 eV.", "The mean indices, the absorption, its onsets and the efficiency are from n and k averaged over the three principal polarisations, whose permittivities are the eigenvalues of the complex tensor. The electronic permittivity is the mean of those eigenvalues in the static limit, and so needn't be the mean index squared.", "Sunlight (AM1.5G) offers 2.5 mA/cm² above the band gap of 2.88 eV, of which a film 500 nm thick on a mirror, with no reflection at its front, absorbs 0.5. With only the radiative loss of a perfect absorber with that gap, a film's efficiency would be 1.1%."]}, "run_times": {"this_property": ["HSE06 single point with band energies (14 atoms, 16 k-points, bands at 3 k-points, spin-polarised): 65 s on 16 vCPUs (Intel Xeon).", "PBEsol+U single point (14 atoms, 2×2×2 k-mesh, spin-polarised): 15 s on 4 vCPUs (Intel Xeon).", "HSE06 single point (14 atoms, 16 k-points, spin-polarised): 34 s on 16 vCPUs (Intel Xeon).", "HSE06 single point with band energies (14 atoms, 16 k-points, bands at 3 k-points, spin-polarised): 14 min on 16 vCPUs (Intel Xeon).", "r²SCAN+U+rVV10 single point with independent-particle optics (14 atoms, 96 k-points, 48-point k-mesh for the optics, 156 bands, k·p interpolation between the k-points, spin-polarised): 86 s on 16 vCPUs (Intel Xeon).", "r²SCAN+U+rVV10 single point with independent-particle optics (14 atoms, 96 k-points, 1 k-point for the optics, 39 empty bands, spin-polarised): 52 s on 16 vCPUs (Intel Xeon).", "Together these used 4.8 vCPU-hours.", "Of these, the runs added for a hybrid functional (methods run: HSE06, PBEsol+U) used 4.1 vCPU-hours.", "Of these, the runs added for an absorption spectrum (methods run: r²SCAN+U+rVV10) used 37 vCPU-minutes.", "A calculation may also rest on runs that weren't added for it."]}}